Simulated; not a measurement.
{"formula": "GaPO4", "space_group": "P2_1", "property": "band gap", "method": {"name": "HSE06, without phonons or spin–orbit coupling, but for the values that name the coupling", "program": "dft"}, "notes": ["HSE06's band edges were sought on its k-mesh, at points where the ground state's bands lie at or near their edges, and where its own levels pointed to a narrower gap. So a place that symmetry doesn't fix is usually taken from those bands, and is only rough.", "Coordinates of k are in the reciprocal axes of the conventional cell."], "caution": "The crystal's structure or ground state is in some doubt; see the notes after the results.", "values": {"band_gap_eV": 6.66, "gap_type": "indirect, but nearly direct", "valence_top_at": "near k = (0.24, 0, −0.6)", "conduction_bottom_at": "Γ", "least_direct_gap_eV": 6.68, "least_direct_gap_at": "Γ", "band_gap_with_spin_orbit_eV": 6.66}, "measured": ["Measured on GaPO4 (P3121): band gap 7.1 eV."], "structure": {"cell": {"a": 4.901, "b": 8.32, "c": 5.043, "beta": 118.84}, "sites": [["Ga", "2a", 0.0583, 0, 0.3343], ["P", "2a", 0.2652, 0.6251, 0.316], ["O", "2a", 0.0722, 0.5022, 0.3836], ["O", "2a", 0.1271, 0.7916, 0.2869], ["O", "2a", 0.2591, 0.5747, 0.0204], ["O", "2a", 0.3951, 0.1273, 0.4309]], "relaxed_in": "r²SCAN", "starting_structure": "a calculated one from the Alexandria database"}, "ground_state": {"method": "r²SCAN", "program": "dft", "energy_above_hull_meV_per_atom": 22, "band_gap_eV": 5.4, "magnetic_order": "none"}, "notes_on_the_results": {"notes": ["Spin–orbit coupling doesn't change the gap in r²SCAN on this structure, and so is taken not to change HSE06's.", "The remaining notes are on the crystal's structure and ground state.", "The crystal lies 22 meV per atom above another structure of this formula, a measured one (COD 1518035) in space group P3_121."], "on_the_method": {"known_error": "In our tests on 19 crystals other than halides to which it gave over 6 eV, HSE06 missed the measured gap, mostly an edge of absorption, by 0.65 eV on average, and was usually too narrow."}}, "run_times": {"this_property": ["HSE06 single point with band energies (12 atoms, 32 k-points, bands at 3 k-points): 15 s on 16 vCPUs (Intel Xeon).", "r²SCAN+SOC single point with band energies (12 atoms, 48 k-points, with a search for the band edges over many further k-points): 53 s on 16 vCPUs (Intel Xeon).", "Together these used 18 vCPU-minutes.", "Of these, the runs added for a study of the band edges with spin–orbit coupling (methods run: r²SCAN+SOC) used 14 vCPU-minutes.", "A calculation may also rest on runs that weren't added for it."]}}